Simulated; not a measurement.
{"formula": "Ag8VS6", "space_group": "Pmn2_1", "property": "orbital make-up of the electronic states", "method": {"name": "r²SCAN, with Löwdin's projections of the states", "program": "our DFT code", "known_error": "In our tests on 61 crystals, our DFT code and VASP agreed within 0.05 eV on a centre and 1 point on a share nine times in ten, but another choice of orbitals often changes a share by 10 to 60% of itself, and typically moves a centre by 0.1 eV, or by 0.3 for an early metal's d and 0.7 for a metal's p."}, "notes": ["Our DFT code projects the states on free atoms' orbitals, made orthogonal by Löwdin's method, and our own script averages over energy, so counts and shares are approximate.", "A shell's centre is the mean energy of the middle 80% of its filled states, over all its element's atoms, and its marks are the means around their 10% and 90% points. Its count includes its share of the bonds, so a formally empty shell has one too.", "Energies are from the Fermi level, and states are counted down to −12 eV, or −17 for V 3d and S 3p. A shell may have gaps between its marks, so its centre is a mean and needn't be a level. Weight in a distant band can pull a mark far out, and the centre too.", "Densities of states are of both spins, and are converged to about 5%, except beside narrow peaks and in dips. Those at the Fermi level are averaged over about 0.1 eV, so beside a steep edge they take in its tail.", "The rest of the states lies in shells that aren't named, such as most elements' outer s, or in no orbital, as between the atoms. Most metals' empty p shells aren't projected on, so their neighbours' counts and shares take in part of that weight.", "The remaining notes are on the crystal's structure and ground state.", "r²SCAN can give a metal moments that are too large, or that the real one lacks, and can choose the wrong order."], "caution": "The crystal's structure or ground state is in some doubt; see the notes after the results.", "values": {"filled_shells": {"Ag 4d": {"electrons_per_atom": 9.8, "centre_eV": -4.15, "lower_mark_eV": -5.5, "upper_mark_eV": -2.5}, "V 3d": {"electrons_per_atom": 3.7, "centre_eV": -2.64, "lower_mark_eV": -6.2, "upper_mark_eV": -0.3}, "S 3p": {"electrons_per_atom": 4.8, "centre_eV": -3.63, "lower_mark_eV": -5.9, "upper_mark_eV": -1.1}}, "states_at_the_fermi_level_per_eV_per_atom": 0.11, "mean_states_per_eV_per_atom_in_ranges_from_the_fermi_level": {"−1.5 to 0 eV": 0.42, "−0.3 to 0 eV": 0.17, "0 to 0.3 eV": 0.13, "0 to 1.5 eV": 0.16}, "shares_at_the_fermi_level_percent": {"V 3d": 55, "S 3p": 26, "Ag 4d": 8, "the rest": 10}, "states_at_the_fermi_level_per_eV_per_atom_of_its_element": {"Ag 4d": 0.017, "V 3d": 0.95, "S 3p": 0.075}}, "structure": {"cell": {"a": 7.652, "b": 7.456, "c": 10.536}, "sites": [["Ag", "2a", 0, 0.1265, 0], ["Ag", "2a", 0, 0.1964, 0.4433], ["Ag", "4b", 0.1997, 0.0247, 0.2382], ["Ag", "4b", 0.2035, 0.6063, 0.8356], ["Ag", "4b", 0.2215, 0.6487, 0.1183], ["V", "2a", 0, 0.7636, 0.4901], ["S", "2a", 0, 0.3022, 0.2184], ["S", "2a", 0, 0.5275, 0.6219], ["S", "2a", 0, 0.7838, 0.981], ["S", "2a", 0, 0.9953, 0.6244], ["S", "4b", 0.2401, 0.7433, 0.3707]], "relaxed_in": "r²SCAN", "starting_structure": "a calculated one from the Alexandria database"}, "ground_state": {"method": "r²SCAN", "program": "our DFT code", "energy_above_hull_meV_per_atom": 14, "magnetic_order": "ferromagnetic"}, "notes_on_the_results": {"notes": ["Within 1.5 eV of the Fermi level the density of states, per eV and atom and averaged over about 0.1 eV, is highest (0.85) at −0.95 eV. Within 1.5 eV of the Fermi level it is lowest (0.008) at −0.55 eV.", "The remaining notes are on the crystal's structure and ground state.", "The ground state's bands, in r²SCAN, touch or overlap only slightly, and that functional can close a real gap."]}, "run_times": {"this_property": ["Our DFT code, r²SCAN single point with density of states (30 atoms, 100 k-points, 567-point k-mesh for the density of states, spin-polarised): 6.9 min on 16 vCPUs (AMD EPYC)."]}}